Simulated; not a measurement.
{"material": "amorphous SiO₂/largely crystalline HfO₂ with an oxide layer of 75% Sr and 25% Lu", "family": "dipole layers between amorphous silica and largely crystalline hafnia", "design": {"dopant": "Sr", "codopant": "Lu", "share": 25}, "added_cations_1e14_per_cm2": {"Lu": 1.81, "Sr": 5.44}, "method": "Learned potentials made this structure. NEP89 quenched the two films, and PET-MAD relaxed them, and then, with every mass set to 25 u, melted the middle of the stack at 5000 K, held it at 3200 K for 4.5 ps, cooled it to 1400 K in 9 ps and then to 100 K, and relaxed it. r²SCAN at 500 eV (PAW, Γ point, dipole correction) then relaxed it for up to 12 steps, towards 0.12 eV/Å. Atoms tagged 0 stayed where the potentials put them, and those tagged 2 moved as one body. The undoped stacks' and crystalline oxides' values were calculated beforehand in the DFT code, with the same PAW files. A threshold shift is the vacuum step of a blank, which is the same stack with a layer of HfO₂, less this stack's.", "check_against_measurements": "This method missed its check: for six elements, differences between mean shifts were 0.32 V off, where 0.25 was allowed and predicting no change gives 0.44. That supports a large change's direction, and not its size. The other quantities are unchecked. No measured shift was compared for Lu. Measured with Sr alone, in other stacks: the most negative of five caps of unknown dose (Kirsch et al., Applied Physics Letters, 2008), whose shifts were 0.25 to 0.6 V in size (Sivasubramani et al., VLSI Symposium 2007).", "limits": "There is no silicon channel, gate metal or fixed charge, and the layer was put at the interface by hand. The potentials have no explicit long-range electrostatics. PET-MAD's energies favour large dipoles more than r²SCAN's do, so it probably exaggerates differences between layers. The slab's free faces can set its gap. The melt's height is fixed by an assumed volume for each oxide, which the added thickness mostly repeats.", "note": "This is one small glass. Its step scatters from glass to glass by 0.6 to 1.2 V, depending on the layer, so only the mean of many is a prediction. A state's shares are as the DFT code divides it among the atoms, and another division would give other shares.", "zero_of_the_shifts": "The blank only adds HfO₂ to HfO₂, which should shift nothing, yet its vacuum step lies 0.26 ± 0.05 V from that of the stack with no layer, for an unknown cause. So the zero of these shifts is unsure by about that much, and those from the blank were mostly more negative than the measured ones.", "threshold_shift_of_all_cells_V": {"mean": -1.041, "standard_error": 0.085, "cells": 128, "mean_from_the_stack_with_no_layer": -0.776}, "r2SCAN": {"vacuum_step_hafnia_less_silica_eV": -2.17, "slab_gap_eV": 3.371, "highest_filled_state_shares": {"O": 0.95, "Si": 0.0, "Hf": 0.04, "Sr": 0.01, "Lu": 0.0}, "lowest_empty_state_shares": {"O": 0.42, "Si": 0.0, "Hf": 0.58, "Sr": 0.0, "Lu": 0.0}, "threshold_shift_V": 0.525, "largest_force_left_eV_per_angstrom": 0.079, "dopants": {"Lu": {"effective_coordination_number": 5.23, "oxygen_bond_angstrom": 2.202, "share_of_its_oxygens_on_Si": 0.83, "share_of_its_oxygens_on_Hf": 0.17}, "Sr": {"effective_coordination_number": 4.84, "oxygen_bond_angstrom": 2.493, "share_of_its_oxygens_on_Si": 0.72, "share_of_its_oxygens_on_Hf": 0.36}}, "Si_O_Si_bridges": 38, "oxygens_on_one_Si": 20, "O_O_bonds": 0}, "structure_from_the_learned_potentials": {"cell_angstrom": [10.5, 10.5, 29.0], "elements": "O Si Si O O Si Si O O Si O O Si O O O O O Si O O O O O O O O O Si O O Si O O O Si Si O O O Si O O O Si O O Si O O Si Si Si O Si O O O O Si O O Si Si Si O Si Si O O O O O O Hf O Hf Hf O O O O Hf Hf O Hf O O O O O O Hf Hf O O Hf Hf O O Hf O O Hf Hf O O O O Hf Hf O O Hf O O Hf O O O O O Hf O O Hf O Hf O Hf O O O O Hf O O O Hf O O O O Hf O O O O O Sr Sr Sr Lu Sr O O Sr O Sr O Lu", "tags": "01110100000101101000111101010101000000001111011110100011100101011101100111221122212122111222121122112212222111121121112212121211122222121122112111111111111111111", "positions_angstrom": [[0.079, 10.281, 7.638], [7.627, 4.822, 14.042], [4.7, 5.53, 13.353], [0.838, 3.658, 9.809], [1.404, 2.57, 7.434], [6.837, 3.862, 8.909], [5.028, 10.358, 7.002], [2.867, 2.865, 5.324], [10.083, 4.404, 7.658], [9.795, 4.608, 6.046], [2.537, 8.238, 8.407], [8.119, 3.342, 9.84], [1.362, 2.436, 5.813], [1.415, 7.434, 10.627], [5.58, 3.362, 9.878], [9.0, 10.304, 5.479], [10.399, 8.546, 12.689], [5.268, 10.115, 8.582], [1.043, 3.939, 8.234], [8.203, 4.44, 5.695], [8.047, 9.458, 9.184], [0.733, 0.601, 13.45], [4.176, 0.047, 17.135], [0.128, 9.368, 9.713], [4.459, 1.349, 6.699], [0.355, 6.066, 12.964], [0.972, 0.906, 5.422], [6.991, 0.96, 10.456], [0.024, 10.211, 6.001], [1.165, 3.37, 12.624], [4.045, 9.175, 6.47], [4.53, 4.247, 10.685], [6.815, 3.069, 7.478], [0.403, 8.743, 5.48], [2.076, 5.134, 7.839], [9.358, 0.05, 8.69], [3.682, 5.298, 8.061], [0.218, 3.483, 5.286], [10.279, 6.094, 5.597], [7.656, 1.917, 5.36], [2.36, 0.43, 13.603], [8.6, 6.035, 14.595], [6.019, 5.374, 14.313], [3.516, 3.259, 11.492], [0.621, 7.326, 6.22], [3.856, 5.33, 9.671], [7.698, 3.506, 14.948], [6.554, 10.04, 9.712], [5.992, 8.918, 10.707], [2.228, 7.192, 6.009], [10.235, 6.011, 14.577], [4.264, 2.882, 6.17], [7.805, 0.562, 6.224], [8.265, 0.832, 7.769], [8.318, 1.908, 10.615], [5.117, 5.298, 11.805], [6.806, 5.417, 8.741], [6.435, 10.212, 6.22], [4.238, 3.925, 7.428], [5.723, 9.96, 17.084], [4.31, 6.599, 7.308], [9.606, 6.476, 10.845], [3.308, 7.849, 7.018], [2.727, 3.289, 12.951], [0.995, 8.142, 9.1], [9.56, 1.174, 9.813], [7.058, 3.302, 5.908], [0.164, 7.248, 11.779], [3.055, 7.743, 16.537], [5.545, 3.432, 5.291], [0.199, 7.421, 7.804], [9.118, 2.263, 11.952], [5.86, 8.871, 15.908], [3.53, 0.344, 20.188], [4.281, 3.793, 22.188], [0.399, 3.796, 23.663], [7.451, 8.867, 19.714], [0.099, 9.393, 14.551], [5.696, 5.548, 21.705], [3.167, 5.543, 21.9], [2.841, 0.292, 23.711], [6.87, 0.595, 16.787], [6.945, 2.042, 23.289], [2.088, 5.311, 19.98], [8.418, 5.543, 21.901], [6.946, 9.042, 23.289], [7.37, 0.208, 20.386], [1.587, 8.682, 18.739], [5.032, 5.602, 17.331], [8.09, 7.291, 23.712], [5.65, 3.796, 23.66], [5.694, 2.046, 21.703], [5.29, 5.61, 19.279], [1.696, 9.04, 23.29], [3.72, 6.718, 19.937], [9.556, 3.844, 20.047], [1.696, 5.542, 23.291], [4.282, 7.293, 22.19], [10.284, 1.791, 16.976], [9.06, 10.491, 15.03], [1.695, 2.042, 23.289], [0.4, 0.296, 23.662], [1.652, 3.466, 19.227], [9.533, 3.793, 22.189], [9.532, 7.294, 22.189], [0.399, 7.297, 23.665], [0.445, 2.047, 21.705], [1.191, 6.131, 18.476], [1.767, 0.894, 18.499], [10.34, 7.652, 17.884], [8.494, 5.528, 19.456], [3.168, 9.042, 21.901], [3.522, 2.981, 17.101], [7.01, 2.071, 19.867], [8.091, 0.292, 23.711], [5.435, 1.954, 18.795], [8.902, 0.306, 17.014], [6.885, 4.219, 19.381], [2.84, 7.29, 23.713], [3.167, 2.045, 21.9], [9.072, 6.118, 17.71], [8.417, 9.044, 21.9], [2.453, 9.524, 16.956], [2.842, 3.792, 23.714], [6.855, 6.853, 19.654], [9.531, 0.294, 22.187], [10.291, 0.402, 20.052], [3.423, 2.176, 18.83], [2.918, 10.301, 12.249], [4.281, 0.294, 22.188], [5.649, 0.297, 23.661], [0.447, 5.547, 21.706], [8.418, 2.044, 21.899], [5.649, 7.296, 23.664], [1.676, 10.052, 20.079], [0.446, 9.046, 21.705], [0.365, 4.678, 15.17], [9.439, 7.33, 20.044], [6.946, 5.542, 23.29], [5.696, 9.046, 21.706], [3.966, 4.046, 20.0], [0.318, 9.461, 16.68], [8.092, 3.792, 23.713], [10.498, 2.15, 18.966], [5.973, 9.196, 18.496], [8.779, 9.095, 18.181], [0.143, 7.375, 15.392], [4.179, 7.005, 13.661], [8.042, 4.686, 12.507], [3.813, 8.268, 11.476], [1.107, 1.248, 10.967], [2.289, 4.921, 16.522], [9.918, 4.34, 11.447], [5.911, 2.991, 16.554], [3.518, 4.464, 13.809], [3.013, 1.925, 13.825], [9.876, 2.466, 14.468], [2.271, 9.925, 14.907], [7.534, 7.116, 10.042], [8.47, 1.814, 18.554], [4.904, 7.144, 15.792]]}, "structure_after_r2SCAN": {"cell_angstrom": [10.5, 10.5, 29.0], "elements": "O Si Si O O Si Si O O Si O O Si O O O O O Si O O O O O O O O O Si O O Si O O O Si Si O O O Si O O O Si O O Si O O Si Si Si O Si O O O O Si O O Si Si Si O Si Si O O O O O O Hf O Hf Hf O O O O Hf Hf O Hf O O O O O O Hf Hf O O Hf Hf O O Hf O O Hf Hf O O O O Hf Hf O O Hf O O Hf O O O O O Hf O O Hf O Hf O Hf O O O O Hf O O O Hf O O O O Hf O O O O O Sr Sr Sr Lu Sr O O Sr O Sr O Lu", "tags": "01110100000101101000111101010101000000001111011110100011100101011101100111221122212122111222121122112212222111121121112212121211122222121122112111111111111111111", "positions_angstrom": [[0.079, 10.281, 7.638], [7.771, 4.949, 13.793], [4.812, 5.543, 13.215], [0.894, 3.619, 9.788], [1.404, 2.57, 7.434], [6.895, 3.875, 8.888], [5.028, 10.358, 7.002], [2.867, 2.865, 5.324], [10.083, 4.404, 7.658], [9.795, 4.608, 6.046], [2.537, 8.238, 8.407], [8.182, 3.318, 9.767], [1.362, 2.436, 5.813], [1.508, 7.421, 10.575], [5.628, 3.315, 9.806], [9.0, 10.304, 5.479], [10.394, 8.514, 12.545], [5.268, 10.115, 8.582], [1.043, 3.939, 8.234], [8.203, 4.44, 5.695], [8.099, 9.444, 9.188], [0.908, 0.592, 13.11], [4.519, 0.236, 16.674], [0.217, 9.384, 9.717], [4.459, 1.349, 6.699], [0.437, 6.062, 12.839], [0.972, 0.906, 5.422], [7.028, 0.94, 10.444], [0.024, 10.211, 6.001], [1.236, 3.426, 12.522], [4.045, 9.175, 6.47], [4.605, 4.232, 10.592], [6.815, 3.069, 7.478], [0.403, 8.743, 5.48], [2.076, 5.134, 7.839], [9.358, 0.05, 8.69], [3.682, 5.298, 8.061], [0.218, 3.483, 5.286], [10.279, 6.094, 5.597], [7.656, 1.917, 5.36], [2.532, 0.464, 13.286], [8.727, 6.133, 14.428], [6.143, 5.383, 14.169], [3.562, 3.259, 11.358], [0.621, 7.326, 6.22], [3.889, 5.35, 9.657], [7.954, 3.582, 14.582], [6.6, 10.01, 9.695], [6.045, 8.893, 10.692], [2.228, 7.192, 6.009], [10.366, 6.066, 14.457], [4.264, 2.882, 6.17], [7.805, 0.562, 6.224], [8.265, 0.832, 7.769], [8.34, 1.908, 10.602], [5.255, 5.253, 11.696], [6.845, 5.433, 8.797], [6.435, 10.212, 6.22], [4.238, 3.925, 7.428], [6.05, 10.124, 16.68], [4.31, 6.599, 7.308], [9.739, 6.46, 10.653], [3.308, 7.849, 7.018], [2.794, 3.318, 12.808], [1.006, 8.128, 9.083], [9.595, 1.155, 9.839], [7.058, 3.302, 5.908], [0.23, 7.224, 11.654], [3.441, 7.917, 16.249], [5.545, 3.432, 5.291], [0.199, 7.421, 7.804], [9.061, 2.384, 11.943], [6.241, 9.033, 15.516], [3.962, 0.509, 19.819], [4.719, 3.961, 21.814], [0.837, 3.964, 23.289], [7.649, 9.078, 19.371], [0.3, 9.446, 14.293], [6.134, 5.716, 21.332], [3.604, 5.711, 21.526], [3.278, 0.46, 23.337], [7.221, 0.746, 16.498], [7.382, 2.21, 22.915], [2.503, 5.495, 19.622], [8.856, 5.711, 21.527], [7.383, 9.209, 22.915], [7.715, 0.407, 20.042], [1.987, 8.852, 18.41], [5.434, 5.748, 17.035], [8.528, 7.459, 23.338], [6.088, 3.964, 23.287], [6.131, 2.214, 21.329], [5.716, 5.776, 18.959], [2.134, 9.208, 22.916], [4.172, 6.924, 19.618], [9.971, 4.006, 19.692], [2.133, 5.71, 22.917], [4.72, 7.461, 21.816], [10.686, 1.86, 16.66], [9.313, 10.572, 14.807], [2.133, 2.21, 22.915], [0.837, 0.464, 23.288], [2.048, 3.64, 18.916], [9.97, 3.961, 21.815], [9.969, 7.462, 21.815], [0.836, 7.465, 23.291], [0.882, 2.214, 21.331], [1.609, 6.297, 18.13], [2.172, 1.063, 18.164], [10.687, 7.798, 17.603], [8.907, 5.691, 19.138], [3.606, 9.21, 21.527], [3.831, 3.166, 16.766], [7.379, 2.273, 19.484], [8.528, 0.459, 23.337], [5.813, 2.167, 18.407], [9.245, 0.417, 16.778], [7.289, 4.392, 19.112], [3.278, 7.458, 23.339], [3.605, 2.212, 21.526], [9.436, 6.26, 17.384], [8.855, 9.211, 21.527], [2.795, 9.684, 16.609], [3.279, 3.96, 23.34], [7.278, 7.03, 19.345], [9.969, 0.462, 21.814], [10.686, 0.561, 19.686], [3.798, 2.367, 18.494], [3.111, 10.408, 11.914], [4.718, 0.461, 21.814], [6.086, 0.465, 23.287], [0.884, 5.715, 21.332], [8.855, 2.212, 21.525], [6.086, 7.464, 23.29], [2.097, 10.216, 19.729], [0.883, 9.214, 21.331], [0.484, 4.738, 15.069], [9.965, 7.416, 19.7], [7.384, 5.71, 22.916], [6.134, 9.214, 21.332], [4.376, 4.23, 19.642], [0.631, 9.576, 16.408], [8.529, 3.96, 23.339], [10.898, 2.312, 18.622], [6.22, 9.359, 18.117], [9.071, 9.208, 17.915], [0.368, 7.436, 15.21], [4.339, 7.039, 13.477], [8.036, 5.006, 12.224], [3.854, 8.269, 11.269], [1.357, 1.186, 10.572], [2.555, 5.08, 16.159], [9.986, 4.335, 11.317], [6.164, 3.086, 16.127], [3.607, 4.502, 13.656], [3.127, 1.951, 13.645], [10.116, 2.492, 14.265], [2.49, 9.931, 14.559], [7.476, 6.941, 10.406], [8.865, 1.999, 18.216], [5.277, 7.277, 15.517]]}, "run_times": ["melt and quench of 2 cells with the learned potential PET-MAD, 64 runs (161 atoms): 2,335 to 5,266 s each on 4 vCPUs (AMD EPYC, Intel Xeon).", "r²SCAN relaxation, 128 runs (161 atoms): 110 to 1,275 s each on 16 vCPUs (AMD EPYC, Intel Xeon).", "HSE06 single point, 4 runs (161 atoms): 382 to 676 s each on 16 vCPUs (AMD EPYC)."]}